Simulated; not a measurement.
{"formula": "BeZnSn2As4", "space_group": "I-42m", "property": "Pockels effect", "method": {"name": "r²SCAN perturbation theory for χ⁽²⁾, the Raman tensors, the Born charges and the vibrations at Γ, in a clamped cell at 0 K and at low optical frequency", "program": "The DFT code, with our own scripts for combining those by Veithen, Gonze and Ghosez's formula", "known_error": "The error of these figures isn't known, since our tests against measurement counted no such run."}, "notes": ["The values leave out spin–orbit coupling.", "The remaining notes are on the crystal's structure and ground state.", "With spin–orbit coupling a gap in r²SCAN is usually too narrow, so it needn't be nearer the real one than the gap without."], "caution": "Some of these results are doubtful; see the notes after them.", "structure": {"cell": {"a": 5.781, "c": 11.359}, "sites": [["Be", "2a", 0, 0, 0], ["Zn", "2b", 0, 0, 0.5], ["Sn", "4d", 0, 0.5, 0.25], ["As", "8i", 0.2364, 0.2364, 0.1066]], "relaxed_in": "r²SCAN", "starting_structure": "a calculated one from the Alexandria database"}, "values": {"largest_r_pm_per_V": null, "largest_n3r_pm_per_V": null, "largest_n3r_over_the_permittivity_along_the_field_pm_per_V": null}, "ground_state": {"method": "r²SCAN", "program": "dft", "energy_above_hull_meV_per_atom": 4, "magnetic_order": "none"}, "notes_on_the_results": {"notes": ["This run failed a check, so its figures are only in these notes, as calculated, and aren't given as values. In r²SCAN the least direct gap is only 0.60 eV, under our limit of 0.7 eV, below which a response of third order depends strongly on the gap, and may not be converged.", "The electrons' response keeps r²SCAN's own gap, which is about 0.5 eV on its k-mesh, though a mesh can miss the band edges. The cell is clamped, as above its acoustic resonances, so the part that a piezoelectric strain adds is left out.", "r in pm/V, with its electrons' and its ions' parts in brackets, and x, y and z along a, b and c: r₄₁ = −2.65 (−3.24, +0.59), r₆₃ = −1.71 (−3.18, +1.46), and symmetry gives the rest.", "The largest coefficient for any polarisation of the light and direction of the field is 2.80 pm/V, for light polarised at θ = 48° from z and φ = 45° from x, and a field at θ = 70° from z and φ = 45° from x. The clamped permittivity along that field is 14.7.", "Of that coefficient, taken as positive, the electrons give +3.63 pm/V and the ions −0.83. The ions' largest parts come from the vibrations at 226 cm⁻¹ (−1.25 pm/V, with its kinetic energy 64% on As and 33% on Sn) and 75 cm⁻¹ (+0.44 pm/V, with 44% on As, 29% on Zn and 26% on Sn).", "The electrons' refractive index n at low frequency is 3.576 for light polarised across c and 3.542 along it. A field E changes the refractive index n by −n³rE/2.", "The product n³r reaches 126 pm/V, for about the same light and field as r.", "The ratio of n³r to the clamped permittivity along the field reaches 8.59 pm/V, for about the same light and field as r.", "The remaining notes are on the crystal's structure and ground state.", "In r²SCAN, a gap as narrow as this crystal's is often half the real one, or less."]}, "run_times": {"this_property": ["r²SCAN DFPT Raman tensors and χ⁽²⁾ with their ground state (8 atoms, 4×4×4 k-mesh, 9×9×9 k-mesh for the density and further k-points of its own for the field's response): 9.2 min on 16 vCPUs (AMD EPYC).", "r²SCAN DFPT Γ-point phonons, permittivity and Born charges with their ground state (8 atoms, 200 k-points, further k-points of its own for the field's response): 1.7 min on 16 vCPUs (AMD EPYC).", "Together these used 2.9 vCPU-hours."]}}